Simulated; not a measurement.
{"film": "Ir", "face": "Ir(111)", "precursor": "Ir(C2H4)2Cp", "co_reactants": ["HCHO"], "abbreviations": {"CpH": "cyclopentadiene, C5H6", "Cp": "cyclopentadienyl, C5H5"}, "about": "A calculated cycle of thermal atomic layer deposition (ALD), in growth on one face of the film itself, so it says nothing of nucleation on another material. Its values are calculated, and use a measurement only where they say so. The precursor and the process may never have been tried, and volatility wasn't calculated. * marks an adsorbed species, (g) a gas and (s) a solid. Formulas show which atoms are joined, and no multiple bonds.", "caveat": "In rev-vdW-DF2's tests of this slab with Cl, CO and an adatom, a finer k-mesh than the energies' moved an energy of adsorption by up to 0.02 eV (1.0%), a wider cell (where the site was the same) by 0.05 eV (2.3%), and more held layers by 0.06 eV (2.9%), where the percentages are of those energies' mean size.", "series": ["Thermal ALD on Ir(111) with HCHO, in which the metal's precursor changes", "Thermal ALD on Ir(111) from Ir(C2H4)2Cp, in which the co-reactant changes", "Thermal ALD from Ir(C2H4)2Cp and HCHO, in which the film or its face changes"], "conditions": "Ir(C2H4)2Cp at 10 Pa for 2 s, then HCHO at 100 Pa for 10 s, each followed by 5 s in vacuum.", "method": {"slab": "The slab was cut from the crystal at rev-vdW-DF2's lattice (a = 3.859 Å), and is 11.1 Å thick, with its lowest 67% of atoms held.", "dft": "Plane-wave PAW DFT in our DFT code. Each adsorbed fragment and each step was calculated alone on a slab about 11 to 14 Å wide. Learned potentials proposed poses and paths, and rev-vdW-DF2 gave the structures and the adsorbates' harmonic vibrations. r²SCAN+rVV10, optB88-vdW and RPBE are single points on those. optB88-vdW is close kin to rev-vdW-DF2, so their agreement shows little. RPBE has no dispersion, and can leave a molecule unbound on those structures, which acts as a false barrier to its landing, so its kinetics means little for bulky precursors.", "network": "The steps were listed by rule: the loss of each ligand, the scissions of small fragments, chosen transfers of H and of ligands, and the ways to volatile products. A step outside that list may be faster. A metal complex or silane that any of our cycles doses is taken only in the pose in which it lands, even where a step makes it on the face. Some have a form that is lower by 0.2 to about 2 eV, so such a step can be far too slow. A larger ligand breaks down only by the one or two routes that a rough search with the learned potential PET-MAD found easiest, and takes H in one order. That choice matters: for one Ru precursor, adding other cycles' carbon fragments cut the growth 7 to 600 times, and the precursor's own deposition thousands of times.", "rates": "Harmonic transition-state theory, on the adsorbates' own modes less a saddle's lowest, with those under 50 cm⁻¹ raised to that, and ideal gases with their full entropy. There's no tunnelling, and equivalent paths count once. Diffusion and a molecule's landing in its adsorbed state are assumed to have no barrier. An atom joins or leaves a solid, with no barrier, as a bare adatom. On a flat face a lone one usually lies well above the solid, so the last ligand may leave more easily at a real step or island. A metal atom can also do so with one of the face's O, as at a kink, and in a further run with one halogen. Either can give etching, which may or may not be real. Where DFT's layers of a compound film's own elements, or of Al or Zn, gather into islands, atoms also pass straight between those and the solids, which can speed etching as well as growth, though a step's values are a lone adatom's. Other atoms first have to leave theirs.", "simulation": "Our own mean-field rate equations, with 15 sites a nm² and nothing fitted to measurements, ran from the clean face for up to 100 cycles. Residues can go on building up for thousands, so even a growth that isn't marked as still changing may later fall, or stop. By-products never return, one with a metal, Si or B but no C or H leaves no faster than its vapour pressure in that functional allows (where it isn't also a reactant, and the calculated solids and 100 Pa of O2 can make it up; RPBE's is often many powers of ten above the others', and can give false etching), and the face keeps its structure. In a cycle, residues stay on top and block the face, and a solid that their chemical potentials favour is only noted. The precursor was also run by itself, on the steps that all its cycles on this face share, and once more with its metal's carbides, nitrides, oxides and phosphides free to grow and one atomic layer of the film within reach. Any carbon of its own can also become graphite, with no barrier, in a third such run, and in no other. In those three its own O, and its N except on a nitride, are crowded as its other fragments are. No other solid has a surface of its own, so the model can miss the growth of an oxide that ends a real window. The cycles ended sooner only where they repeated exactly, or were very slow to integrate. Any others are marked as still changing if their deposit varied by over 5% plus 0.005 atoms a nm² in the last 30, unless they swing. A swing's mean can depend on the time steps. Bare foreign adatoms that are under 1e-20 a site name no solid, unless the face also holds islands of them, or bare carbon chains.", "crowding": "A fragment's binding weakens as in DFT's layers of it, or of one with the same two or more atoms other than H, and steeply beyond the densest, which a small cell can make too sharp for a large ligand. Any other, and NH3, is raised by the layer's spreading pressure times its van der Waals footprint, and if it's volatile by at most its binding. Any attraction in DFT's layers is left out, unless single atoms gather into islands. A gas with a calculated vapour pressure counts as volatile above 1e-4 Pa, a sharp switch that can itself start or stop the growth. Only this cycle's own layers lend their curves, so another cycle on this face may crowd the same fragment differently. A molecule that may lie on top of the layer takes almost no room, so one that evaporates slowly can pile up past a layer. A metal complex's saddle is raised as its reactants are, and any other by the mean of its two sides. There are no hydrogen bonds between unlike species, so NH3 and H2O are hindered too much. In 5678 of our rev-vdW-DF2 calculations of a fragment or a saddle in a layer of another, made after this rule was chosen, the mean rise was 0.52 eV, and 0.80 eV by this rule, whose mean error was 0.50 eV (77% of the rises' mean size). 40% of those layers were of O, CO, Cl or F, and 75% on pure metals. A full layer can jam, since a step's products need their whole size in it, which can give a false lack of growth. Growth can be very sensitive to those sizes: making one residue 7% smaller cut one cycle's a hundredfold, and giving fragments that differ only in H their own sizes, in place of one, moved some onsets by over 200 K, in several functionals alike. The model also assumes that H crowds only H, that bare metal atoms crowd only each other, that a co-reactant's own O, N, halogen, Si, B, Al or Zn species crowd only each other (but for O beside a halide or oxide precursor), and that all the rest crowd each other. In DFT's layers those groups do crowd each other. The assumption stands in for a real layer's defects and for reactions on top of it, so the groups' amounts can add up to more than a real face holds. One further run has a single group. Where a layer was calculated in two cells, and its lone fragment binds more strongly in the wider one than in the narrower, that gain is left out, as is any smaller repulsion."}, "checks_against_measurements": ["This model missed our pass mark against published processes (70% of each outcome right, and temperatures within 50 K, better than guessing their median and 75% in order). So did an earlier version, whose cases guided its changes. It ran at its own doses, on flat faces, and is fitted to no case, but wasn't built blind to any. Growth counted, self-limited or not, at any temperature that the paper tried, unless one foreign solid stayed favoured. The figures are rev-vdW-DF2's. Its new cases are too few for a pass. Of 6 processes that grew the metal, it grew it in 3, but all of those are just old cases with one more dose. In 6 that grew an oxide or a nitride, it grew no metal, but nothing else either. For 7 precursors, its temperatures of decomposition were a mean 219 K from the published ones (42% of the absolute temperature; +162 K with its sign), or 120 K (23%; +40 K) if their carbon can become graphite, against 85 K for guessing their median. Many of the published ones are only upper bounds, and one is disputed. On the old cases, which are no test of the changes, it grew the metal in 19 of the 24 that did (RPBE in 4, and rev-vdW-DF2 in 2 if every adsorbate crowds every other), and wrongly in 3 of the 11 that didn't. It was off by 78 K (16%; +58 K) in 18 lowest reported temperatures of growth, against 47 K for guessing, and by 267 K (50%; +255 K) in 8 of decomposition, or 126 K (24%; +37 K) with graphite, against 86 K. Temperatures outside 50 to 650 °C count as those ends, and without graphite 9 of the 15 precursors didn't decompose below 650 °C. Most of the processes that grew the metal burn the ligands of Ru, Rh or Ir, and none confirms the model's growth from a chloride, or of a silicide or an aluminide.", "Against the tabulated enthalpies of 26 whole reactions of 12 precursors (halides, carbonyls and RuO₄), for each molecule of precursor, the mean absolute error was 1.57 eV (47% of the mean size) in rev-vdW-DF2, 1.59 (47%) in r²SCAN+rVV10, 1.94 (57%) in optB88-vdW and 1.76 (52%) in RPBE. Every one was too far uphill in every method, so the methods' spread doesn't show this error. VASP repeated three of them in all but RPBE, and was a further 0.05 to 0.36 eV uphill (2% to 13% of the error). In rev-vdW-DF2, 93 differences between them of over 0.3 eV (5.1 on average) were 15% off, and 95% had the right sign. So rev-vdW-DF2 missed our pass mark (0.5 eV and 15%). For 3 that burn two precursors' ligands, the mean absolute error was 5.53 eV (8.9% of the mean size) in rev-vdW-DF2, 4.46 (7.1%) in r²SCAN+rVV10, 5.67 (9.1%) in optB88-vdW and 4.88 (7.8%) in RPBE. So rev-vdW-DF2 missed our pass mark (the same).", "Against 15 barriers of small molecules on Ru, Rh, Ir and NiAl, derived from measurements (three are those of functionals that match molecular beams, one of them RPBE), the mean absolute error was 0.41 eV (46% of the mean size) in rev-vdW-DF2, 0.50 (55%) in r²SCAN+rVV10, 0.35 (39%) in optB88-vdW and 0.16 (18%) in RPBE. On average rev-vdW-DF2 put the 7 from the gas 0.56 eV (77%) too low, the 5 splittings on the surface 0.29 eV (31%) too low and the 3 recombinations 0.28 eV (22%) too high. In rev-vdW-DF2, 29 differences between them of over 0.2 eV (0.87 on average) were 58% off, and 86% had the right sign. So rev-vdW-DF2 missed our pass mark (0.2 eV and 25%, with differences under 50% off and 85% right in sign). RPBE met it. Trends between faces are barely tested. No measured case had a halogen, a precursor or a large ligand, or was on Mo or a silicide.", "Against 9 binding energies of H, O and small molecules on Ru, Rh and Ir, derived from measurements, the mean absolute error was 0.33 eV (29% of the mean size) in rev-vdW-DF2, 0.49 (43%) in r²SCAN+rVV10, 0.33 (29%) in optB88-vdW and 0.29 (25%) in RPBE. In rev-vdW-DF2, all of them were too strong. RPBE's error is mostly that of NH₃ and two alkanes, which it binds too weakly or not at all. In rev-vdW-DF2, 7 differences between them of over 0.2 eV (0.61 on average) were 25% off, and 100% had the right sign. So rev-vdW-DF2 missed our pass mark (0.2 eV and 25%, with differences under 50% off and 85% right in sign). Trends between faces are barely tested. No measured case had a halogen, a precursor or a large ligand, or was on Mo or a compound."], "this_network": {"fragments": 66, "steps": {"with a saddle": 91, "with no saddle on their lowest proposed path": 1, "with an estimated top": 4}, "layers": 13}, "how_steps_are_given": "Each functional's list is the reaction energy and the barrier (electronic, in eV), and log10 of the rate constant per second at 200, 300 and 400 °C. All are for the bare face, and count from reactants that lie apart, so crowding changes them. A rate is the constant times each reactant's coverage, and a landing's is for one site at its dose's pressure. The bonds and the prefactor are rev-vdW-DF2's, and the prefactor goes with the electronic barrier at 300 °C. The lists of fastest steps rank only scissions, chosen transfers and desorption, and not additions or most other reverse steps, which may be faster.", "cycle": {"simulation": "rev-vdW-DF2's at 400 °C", "outcome": "no growth of Ir, with solid C favoured", "route": "A closed route for one unit of film, which doesn't run at any useful rate. It's pieced together from the commonest steps in any of that simulation's cycles, with a preference for taking up a co-reactant and for ordinary by-products.", "net": {"reaction": "Ir(C2H4)2Cp(g) + 5/2 HCHO(g) → Ir(s) + 9/2 C2H4(g) + 5/2 CO(g)", "electronic energy, and free energy at 200, 300 and 400 °C with each gas at 1 bar, in eV": {"rev-vdW-DF2": [0.84, -2.04, -2.6, -3.15], "r²SCAN+rVV10": [0.99, -1.89, -2.46, -3.01], "optB88-vdW": [0.59, -2.29, -2.85, -3.41], "RPBE": [0.1, -2.78, -3.34, -3.89]}, "agreement": "The functionals agree on the sign at 300 °C, where they differ by up to 0.88 eV, or 31% of its mean size.", "by_other_methods": {"about": "Enthalpy at 298 K, partly from measurement. The gases and the solid's free atoms are in each method, in Gaussians, with rev-vdW-DF2's vibrations. The atoms condense by their elements' measured enthalpies of sublimation (CRC Handbook, 2000), and a compound forms from its elements in rev-vdW-DF2. It has no spin–orbit coupling, whose lowering of a heavy atom would put deposition further downhill. No rate or simulation uses it. Against the tabulated enthalpies of 12 reductions of gaseous halides and oxides by H₂, the mean absolute error was 0.46 eV (20% of the mean size) in ωB97M-V, 0.55 (23%) in ωB97M(2) and 0.35 (15%) in CCSD(T). So ωB97M-V missed our pass mark (0.5 eV and 15%). On the 26 reactions by which the slabs' methods were checked, the mean absolute error was 0.72 eV (21% of the mean size) in ωB97M-V, 0.85 (25%) in ωB97M(2) and 0.32 (9.4%) in CCSD(T). On the 3 that burn ligands, the mean absolute error was 1.68 eV (2.7% of the mean size) in ωB97M-V, 1.68 (2.7%) in ωB97M(2) and 0.32 (2.1%) in CCSD(T) (on the 1 that gave a value). No scored case had Rh or Ir.", "enthalpy_at_25_°C_eV": {"CCSD(T)": 0.16, "ωB97M-V": 0.06, "ωB97M(2)": 0.86}}}, "doses": [{"dose": "Ir(C2H4)2Cp", "sum": "Ir(C2H4)2Cp(g) + 2 C* → Ir(s) + CCHCHCHC* + 2 C2H4(g) + 2 CH*", "steps": [{"step": "Ir(C2H4)2Cp(g) → Ir(C2H4)2(Cp)*", "rev-vdW-DF2": [-1.07, 0.0, 3.7, 3.6, 3.6], "r²SCAN+rVV10": [-1.4, 0.0, 3.7, 3.6, 3.6], "optB88-vdW": [-1.12, 0.0, 3.7, 3.6, 3.6], "RPBE": [0.33, 0.33, -5.7, -5.0, -4.4]}, {"step": "Ir(C2H4)2(Cp)* → Ir(cyclo[CCHCHCHCH])(C2H4)2* + H*", "note": "Its lowest proposed path had no saddle. Any further barrier is the height of a pose on that path over the lowest one.", "rev-vdW-DF2": [-2.71, 0.16, 11.9, 12.1, 12.3], "r²SCAN+rVV10": [-3.01, 0.17, 11.8, 12.1, 12.2], "optB88-vdW": [-2.52, 0.18, 11.7, 12.0, 12.1], "RPBE": [-1.62, 0.3, 10.5, 11.0, 11.3], "log10_prefactor": 13.6}, {"step": "Ir(cyclo[CCHCHCHCH])(C2H4)2* → Ir(C2H4)2* + cyclo[CCHCHCHCH]*", "rev-vdW-DF2": [0.58, 0.83, 5.3, 6.8, 7.8], "r²SCAN+rVV10": [0.5, 0.88, 4.7, 6.3, 7.4], "optB88-vdW": [0.6, 0.73, 6.3, 7.6, 8.5], "RPBE": [0.51, 0.69, 6.7, 8.0, 8.9], "bonds_at_the_saddle": "Ir–C 3.17 Å", "log10_prefactor": 14.0}, {"step": "Ir(C2H4)2* → Ir(C2H4)* + C2H4*", "rev-vdW-DF2": [-0.24, 0.26, 10.0, 10.4, 10.7], "r²SCAN+rVV10": [-0.21, 0.28, 9.7, 10.2, 10.5], "optB88-vdW": [-0.24, 0.27, 9.8, 10.3, 10.6], "RPBE": [-0.31, 0.32, 9.4, 9.9, 10.2], "bonds_at_the_saddle": "Ir–C 2.86 Å", "log10_prefactor": 12.7}, {"step": "cyclo[CCHCHCHCH]* → CHCHCHCHC*", "rev-vdW-DF2": [-0.77, 0.88, 4.1, 5.6, 6.8], "r²SCAN+rVV10": [-0.87, 0.86, 4.3, 5.9, 7.0], "optB88-vdW": [-0.73, 0.92, 3.6, 5.3, 6.5], "RPBE": [-0.75, 0.9, 3.9, 5.5, 6.7], "bonds_at_the_saddle": "C–C 2.00 Å", "log10_prefactor": 13.4}, {"step": "CHCHCHCHC* → CCHCHCHC* + H*", "rev-vdW-DF2": [-0.17, 0.52, 9.1, 9.9, 10.5], "r²SCAN+rVV10": [-0.21, 0.49, 9.4, 10.2, 10.7], "optB88-vdW": [-0.2, 0.55, 8.8, 9.7, 10.3], "RPBE": [-0.25, 0.49, 9.4, 10.1, 10.7], "bonds_at_the_saddle": "C–H 1.32 Å", "log10_prefactor": 14.4}, {"step": "Ir(C2H4)* → Ir* + C2H4*", "rev-vdW-DF2": [0.68, 1.09, 0.6, 2.5, 3.9], "r²SCAN+rVV10": [0.74, 1.11, 0.4, 2.4, 3.8], "optB88-vdW": [0.67, 1.12, 0.3, 2.3, 3.7], "RPBE": [1.04, 1.48, -3.6, -0.9, 1.0], "bonds_at_the_saddle": "Ir–C 2.36 Å", "log10_prefactor": 12.1}, {"step": "C2H4* → C2H4(g)", "times": "2", "rev-vdW-DF2": [1.39, 1.39, 2.7, 5.1, 6.8], "r²SCAN+rVV10": [1.6, 1.6, 0.4, 3.2, 5.2], "optB88-vdW": [1.35, 1.35, 3.1, 5.5, 7.1], "RPBE": [0.61, 0.61, 11.0, 12.0, 12.7], "log10_prefactor": 17.3}, {"step": "C* + H* → CH*", "times": "2", "rev-vdW-DF2": [-0.47, 0.63, 6.5, 7.6, 8.4], "r²SCAN+rVV10": [-0.37, 0.68, 6.0, 7.2, 8.1], "optB88-vdW": [-0.5, 0.66, 6.2, 7.3, 8.2], "RPBE": [-0.54, 0.62, 6.6, 7.7, 8.5], "bonds_at_the_saddle": "C–H 1.53 Å", "log10_prefactor": 13.2}, {"step": "Ir* → Ir(s)", "reaction_energy_eV": {"rev-vdW-DF2": -1.83, "r²SCAN+rVV10": -1.93, "optB88-vdW": -1.73, "RPBE": -1.72}}]}, {"dose": "HCHO", "sum": "CCHCHCHC* + 5/2 HCHO(g) + 2 CH* → 5/2 C2H4(g) + 5/2 CO(g) + 2 C*", "steps": [{"step": "HCHO(g) → HCHO*", "times": "5/2", "rev-vdW-DF2": [-1.08, 0.0, 5.2, 5.1, 5.1], "r²SCAN+rVV10": [-1.33, 0.0, 5.2, 5.1, 5.1], "optB88-vdW": [-1.03, 0.0, 5.2, 5.1, 5.1], "RPBE": [-0.27, 0.0, 2.5, 2.3, 2.1]}, {"step": "HCHO* → HCO* + H*", "times": "5/2", "rev-vdW-DF2": [-0.62, 0.18, 11.6, 11.8, 12.0], "r²SCAN+rVV10": [-0.71, 0.21, 11.3, 11.6, 11.8], "optB88-vdW": [-0.61, 0.2, 11.4, 11.7, 11.9], "RPBE": [-0.69, 0.14, 12.0, 12.2, 12.3], "bonds_at_the_saddle": "C–H 1.15 Å", "log10_prefactor": 13.5}, {"step": "HCO* → CO* + H*", "times": "5/2", "rev-vdW-DF2": [-1.07, 0.51, 8.8, 9.6, 10.2], "r²SCAN+rVV10": [-1.16, 0.61, 7.7, 8.8, 9.5], "optB88-vdW": [-1.07, 0.5, 8.9, 9.7, 10.3], "RPBE": [-1.24, 0.36, 10.4, 10.9, 11.3], "bonds_at_the_saddle": "C–H 1.18 Å", "log10_prefactor": 14.1}, {"step": "CO* → CO(g)", "times": "5/2", "rev-vdW-DF2": [2.18, 2.18, -6.5, -2.7, 0.0], "r²SCAN+rVV10": [2.43, 2.43, -9.2, -4.8, -1.8], "optB88-vdW": [2.13, 2.13, -6.0, -2.3, 0.4], "RPBE": [1.8, 1.8, -2.5, 0.7, 2.9], "log10_prefactor": 16.5}, {"step": "CCHCHCHC* + H* → CHCHCHCHC*", "rev-vdW-DF2": [0.17, 0.69, 4.9, 6.2, 7.1], "r²SCAN+rVV10": [0.21, 0.7, 4.9, 6.1, 7.0], "optB88-vdW": [0.2, 0.75, 4.3, 5.7, 6.7], "RPBE": [0.25, 0.75, 4.3, 5.7, 6.7], "bonds_at_the_saddle": "C–H 1.32 Å", "log10_prefactor": 12.3}, {"step": "CHCHCHCHC* → CHCHCHC* + CH*", "rev-vdW-DF2": [-0.05, 1.13, 2.0, 4.0, 5.5], "r²SCAN+rVV10": [-0.13, 1.17, 1.5, 3.6, 5.1], "optB88-vdW": [0.01, 1.12, 2.1, 4.1, 5.5], "RPBE": [-0.06, 1.06, 2.8, 4.7, 6.0], "bonds_at_the_saddle": "C–C 1.88 Å", "log10_prefactor": 14.0}, {"step": "CHCHCHC* → CHCHC* + CH*", "rev-vdW-DF2": [-0.22, 0.89, 4.4, 6.0, 7.1], "r²SCAN+rVV10": [-0.3, 0.92, 4.0, 5.7, 6.8], "optB88-vdW": [-0.18, 0.94, 3.8, 5.5, 6.7], "RPBE": [-0.19, 0.93, 3.9, 5.6, 6.7], "bonds_at_the_saddle": "C–C 1.95 Å", "log10_prefactor": 13.7}, {"step": "CHCHC* → CHC* + CH*", "rev-vdW-DF2": [0.0, 1.27, 0.6, 2.9, 4.5], "r²SCAN+rVV10": [-0.08, 1.32, 0.2, 2.5, 4.1], "optB88-vdW": [0.05, 1.3, 0.4, 2.7, 4.3], "RPBE": [0.01, 1.29, 0.5, 2.8, 4.4], "bonds_at_the_saddle": "C–C 2.00 Å", "log10_prefactor": 14.1}, {"step": "CH* → C* + H*", "times": "2", "rev-vdW-DF2": [0.47, 1.1, 2.6, 4.5, 5.8], "r²SCAN+rVV10": [0.37, 1.05, 3.2, 4.9, 6.2], "optB88-vdW": [0.5, 1.17, 1.9, 3.9, 5.3], "RPBE": [0.54, 1.17, 1.9, 3.9, 5.3], "bonds_at_the_saddle": "C–H 1.53 Å", "log10_prefactor": 14.2}, {"step": "CHC* + H* → CH2C*", "rev-vdW-DF2": [-0.66, 0.78, 5.0, 6.4, 7.3], "r²SCAN+rVV10": [-0.58, 0.89, 3.8, 5.4, 6.5], "optB88-vdW": [-0.72, 0.78, 4.9, 6.3, 7.3], "RPBE": [-0.75, 0.8, 4.7, 6.1, 7.1], "bonds_at_the_saddle": "C–H 1.60 Å", "log10_prefactor": 13.2}, {"step": "CH2C* + H* → CH2CH*", "rev-vdW-DF2": [0.45, 0.62, 6.2, 7.3, 8.1], "r²SCAN+rVV10": [0.6, 0.64, 5.5, 6.8, 7.7], "optB88-vdW": [0.39, 0.65, 6.0, 7.1, 8.0], "RPBE": [0.42, 0.62, 6.3, 7.4, 8.2], "bonds_at_the_saddle": "C–H 1.39 Å", "log10_prefactor": 12.8}, {"step": "2 CH* → C2H2*", "times": "3/2", "rev-vdW-DF2": [0.63, 1.26, -0.6, 1.8, 3.5], "r²SCAN+rVV10": [0.71, 1.31, -1.2, 1.3, 3.0], "optB88-vdW": [0.56, 1.23, -0.3, 2.0, 3.6], "RPBE": [0.58, 1.23, -0.3, 2.0, 3.6], "bonds_at_the_saddle": "C–C 2.33 Å", "log10_prefactor": 12.9}, {"step": "C2H2* + H* → CH2CH*", "times": "3/2", "rev-vdW-DF2": [0.35, 0.67, 5.7, 6.9, 7.8], "r²SCAN+rVV10": [0.48, 0.69, 5.4, 6.7, 7.6], "optB88-vdW": [0.29, 0.71, 5.3, 6.6, 7.5], "RPBE": [0.29, 0.67, 5.7, 6.9, 7.8], "bonds_at_the_saddle": "C–H 1.37 Å", "log10_prefactor": 12.8}, {"step": "CH2CH* + H* → C2H4*", "times": "5/2", "rev-vdW-DF2": [0.17, 0.45, 8.0, 8.8, 9.4], "r²SCAN+rVV10": [0.25, 0.45, 8.0, 8.8, 9.4], "optB88-vdW": [0.08, 0.48, 7.6, 8.5, 9.2], "RPBE": [0.06, 0.45, 8.0, 8.8, 9.4], "bonds_at_the_saddle": "C–H 1.48 Å", "log10_prefactor": 12.7}, {"step": "C2H4* → C2H4(g)", "times": "5/2", "values": "as above"}]}]}, "competing_reactions": {"fastest_steps_of_each_reactant_and_ligand": {"Ir(C2H4)2(Cp)*": [{"step": "Ir(C2H4)2(Cp)* → Ir(cyclo[CCHCHCHCH])(C2H4)2* + H*", "values": "as above"}, {"step": "Ir(C2H4)2(Cp)* → Ir(C2H4)2Cp(g)", "rev-vdW-DF2": [1.07, 1.07, 7.5, 9.4, 10.7], "r²SCAN+rVV10": [1.4, 1.4, 4.0, 6.5, 8.2], "optB88-vdW": [1.12, 1.12, 6.9, 8.9, 10.3], "RPBE": [-0.33, 0.0, 13.0, 13.1, 13.1], "log10_prefactor": 18.8}, {"step": "Ir(C2H4)2(Cp)* → Ir(C2H4)2* + (Cp)*", "note": "Its top isn't a converged saddle, but is held where a learned potential's was.", "rev-vdW-DF2": [-2.73, 0.56, 8.2, 9.2, 9.9], "r²SCAN+rVV10": [-3.06, 0.61, 7.7, 8.8, 9.5], "optB88-vdW": [-2.58, 0.62, 7.6, 8.7, 9.5], "RPBE": [-1.78, 0.76, 6.1, 7.5, 8.4], "log10_prefactor": 14.1}], "HCHO*": [{"step": "HCHO* → HCO* + H*", "values": "as above"}, {"step": "HCHO* → HCHO(g)", "rev-vdW-DF2": [1.08, 1.08, 7.0, 8.8, 10.0], "r²SCAN+rVV10": [1.33, 1.33, 4.3, 6.6, 8.1], "optB88-vdW": [1.03, 1.03, 7.5, 9.2, 10.4], "RPBE": [0.27, 0.27, 13.0, 13.1, 13.1], "log10_prefactor": 18.3}, {"step": "HCHO* → CH2* + O*", "rev-vdW-DF2": [-0.17, 0.98, 3.4, 5.2, 6.4], "r²SCAN+rVV10": [-0.21, 1.03, 2.9, 4.8, 6.1], "optB88-vdW": [-0.15, 0.95, 3.8, 5.5, 6.6], "RPBE": [-0.14, 0.98, 3.5, 5.2, 6.4], "bonds_at_the_saddle": "C–O 2.16 Å", "log10_prefactor": 13.8}], "C2H4*": [{"step": "C2H4* → CH2CH* + H*", "rev-vdW-DF2": [-0.17, 0.28, 10.9, 11.2, 11.4], "r²SCAN+rVV10": [-0.25, 0.2, 11.7, 11.8, 12.0], "optB88-vdW": [-0.08, 0.4, 9.6, 10.1, 10.5], "RPBE": [-0.06, 0.39, 9.7, 10.2, 10.6], "bonds_at_the_saddle": "C–H 1.48 Å", "log10_prefactor": 13.6}, {"step": "C2H4* → C2H4(g)", "values": "as above"}, {"step": "C2H4* → 2 CH2*", "rev-vdW-DF2": [0.34, 1.45, -1.7, 0.9, 2.8], "r²SCAN+rVV10": [0.27, 1.45, -1.7, 0.9, 2.8], "optB88-vdW": [0.41, 1.52, -2.4, 0.4, 2.3], "RPBE": [0.42, 1.54, -2.6, 0.2, 2.1], "bonds_at_the_saddle": "C–C 2.07 Å", "log10_prefactor": 13.7}], "(Cp)*": [{"step": "(Cp)* → cyclo[CCHCHCHCH]* + H*", "rev-vdW-DF2": [0.6, 1.15, 2.8, 4.7, 6.0], "r²SCAN+rVV10": [0.56, 1.15, 2.8, 4.7, 6.0], "optB88-vdW": [0.66, 1.21, 2.1, 4.1, 5.6], "RPBE": [0.68, 1.21, 2.2, 4.2, 5.6], "bonds_at_the_saddle": "C–H 1.57 Å", "log10_prefactor": 14.8}, {"step": "(Cp)* → CHCHCHCHCH*", "rev-vdW-DF2": [0.11, 1.13, 1.6, 3.7, 5.1], "r²SCAN+rVV10": [0.09, 1.17, 1.3, 3.4, 4.8], "optB88-vdW": [0.15, 1.19, 1.0, 3.2, 4.7], "RPBE": [0.19, 1.21, 0.9, 3.0, 4.5], "bonds_at_the_saddle": "C–C 2.02 Å", "log10_prefactor": 13.6}]}, "the_precursor_alone": {"about": "One dose and purge of the precursor on the clean face at 400 °C, in rev-vdW-DF2's simulation.", "gases_given_off_less_taken_up_per_nm2": {"H2(g)": 7.0, "Ir(C2H4)2Cp(g)": -1.9, "C2H4(g)": 0.46}, "left_on_each_nm2": {"CCHCHC*": 2.9, "CCHCHCHC*": 0.77, "C*": 0.15}, "one_of_its_routes": "Ir(C2H4)2Cp(g) → Ir(s) + CCHCHCHC* + 2 C2H4(g) + H2(g)", "steps": [{"step": "Ir(C2H4)2Cp(g) → Ir(C2H4)2(Cp)*", "values": "as above"}, {"step": "Ir(C2H4)2(Cp)* → Ir(cyclo[CCHCHCHCH])(C2H4)2* + H*", "values": "as above"}, {"step": "Ir(cyclo[CCHCHCHCH])(C2H4)2* → Ir(C2H4)2* + cyclo[CCHCHCHCH]*", "values": "as above"}, {"step": "Ir(C2H4)2* → Ir(C2H4)* + C2H4*", "values": "as above"}, {"step": "cyclo[CCHCHCHCH]* → CHCHCHCHC*", "values": "as above"}, {"step": "CHCHCHCHC* → CCHCHCHC* + H*", "values": "as above"}, {"step": "Ir(C2H4)* → Ir* + C2H4*", "values": "as above"}, {"step": "C2H4* → C2H4(g)", "times": "2", "values": "as above"}, {"step": "2 H* → H2*", "rev-vdW-DF2": [0.96, 1.01, 4.0, 6.0, 7.3], "r²SCAN+rVV10": [1.18, 1.19, 2.2, 4.4, 6.0], "optB88-vdW": [0.88, 0.95, 4.7, 6.5, 7.8], "RPBE": [0.77, 0.93, 4.9, 6.7, 7.9], "bonds_at_the_saddle": "H–H 0.76 Å", "log10_prefactor": 14.9}, {"step": "H2* → H2(g)", "rev-vdW-DF2": [0.05, 0.05, 11.1, 11.0, 11.0], "r²SCAN+rVV10": [0.06, 0.06, 11.0, 10.9, 10.9], "optB88-vdW": [0.06, 0.06, 11.0, 10.9, 10.9], "RPBE": [-0.02, 0.0, 11.8, 11.6, 11.5], "log10_prefactor": 11.4}, {"step": "Ir* → Ir(s)", "values": "as above"}]}, "by_thermodynamics": {"about": "Each reactant's most favourable overall reaction by itself or with the film, whatever its rate, among the calculated solids and this network's gases, by rev-vdW-DF2's free energy at 300 °C.", "Ir(C2H4)2Cp": {"reaction": "Ir(C2H4)2Cp(g) → Ir(s) + 23/4 C(s) + 13/4 CH4(g)", "electronic energy, and free energy at 200, 300 and 400 °C with each gas at 1 bar, in eV": {"rev-vdW-DF2": [-5.13, -6.44, -6.68, -6.92], "r²SCAN+rVV10": [-5.27, -6.58, -6.82, -7.06], "optB88-vdW": [-5.21, -6.52, -6.77, -7.0], "RPBE": [-4.32, -5.63, -5.88, -6.11]}, "agreement": "The functionals agree on the sign at 300 °C, where they differ by up to 0.94 eV, or 14% of its mean size."}, "HCHO": {"reaction": "HCHO(g) → 1/2 CO2(g) + 1/2 CH4(g)", "electronic energy, and free energy at 200, 300 and 400 °C with each gas at 1 bar, in eV": {"rev-vdW-DF2": [-1.35, -1.21, -1.19, -1.17], "r²SCAN+rVV10": [-1.45, -1.31, -1.29, -1.28], "optB88-vdW": [-1.33, -1.19, -1.17, -1.15], "RPBE": [-1.36, -1.22, -1.21, -1.19]}, "agreement": "The functionals agree on the sign at 300 °C, where they differ by up to 0.12 eV, or 10% of its mean size."}}, "decomposition_in_the_gas": {"method": "Single points in Gaussian bases in our DFT code, on PBE0-D3(BJ) structures, for the single steps that a search with the learned potential OrbMol-v2 found likeliest. Saddles have transition-state theory's rates, and bonds that break without one a ceiling, from rejoining at every collision. The rates are for 10 Pa of the vapour in 100 Pa of N2, and are forward ones alone, so less is lost where the products rejoin. Surfaces, chains and routes of several steps aren't counted, and can be far faster. Against 5 measured rates of silanes' and aluminium alkyls' eliminations at high pressure, the rates were off by a mean factor of 18.1 in ωB97M-V, 19.8 in PBE0-D3(BJ) and 86.0 in r²SCAN-D4. As free-energy barriers, in ωB97M-V, 8 differences between them of over 0.2 eV (0.68 on average) were 29% off, and 100% had the right sign. So ωB97M-V missed our pass mark (tenfold, with differences under 50% off and 85% right in sign). No transition metal's rate was checked, nor the slowing at low pressure. These rates aren't in the simulation.", "Ir(C2H4)2Cp": {"fastest_at_400_°C": "Ir(C2H4)2Cp → Ir(C2H4)Cp + C2H4", "log10 of a ceiling on the calculated channels' forward rate per second at 200, 300 and 400 °C": {"ωB97M-V": [-3.6, 0.2, 2.9], "PBE0-D3(BJ)": [-4.6, -0.6, 2.2], "r²SCAN-D4": [-4.5, -0.5, 2.4], "ωB97M(2)": [-5.3, -1.1, 1.8], "CCSD(T)": [-4.0, -0.1, 2.7]}}, "HCHO": {"fastest_at_400_°C": "HCHO → CO + H2", "log10 of the calculated channels' forward rate per second at 200, 300 and 400 °C": {"ωB97M-V": [-27.2, -20.6, -16.0], "PBE0-D3(BJ)": [-26.6, -20.1, -15.5], "r²SCAN-D4": [-25.1, -18.9, -14.5], "ωB97M(2)": [-28.1, -21.3, -16.5], "CCSD(T)": [-27.1, -20.5, -15.9]}}}}, "simulated_growth": {"about": "Simulated every 25 °C. Growth is the metal's atoms a nm² in the last cycle, and counts from 0.15. It's unlimited, as in chemical vapour deposition, if it's over 30 or if a dose of the precursor by itself still deposits over a quarter as much after 200 to 1,900 s of it, on the shared steps, which lack any traps or routes that this cycle's add. That deposit may then still be changing, by tenfold or more. What one reactant deposits otherwise is named at about that share, and etching is a net loss of the metal. Such rates assume an endless supply of gas. Self-limited growth needn't be saturated, since the cycle may clear the residues that stop a reactant by itself. A window is where growth is self-limited, the metal's share of the deposit is within 9 at.% of the film's, the precursor doesn't go on depositing with its residues, and no foreign solid is named. One is named only if it's favoured at the end of every dose (in unlimited growth, of the precursor's), among the elements and the incomplete set of compounds, nearly all binary, that were calculated. The face also has to hold over one atom a nm² of each of its foreign elements, even if only in whole ligands, so a solid may be favoured within a window too. Of several, the one that gains most for each of its atoms is named, though another may be more stable. All four functionals put every checked deposition from a halide, a carbonyl or RuO4 too far uphill, by about half of its enthalpy's mean size, so a lack of growth, or etching, may be false even where they agree.", "doubt": "The precursor's carbon has no sink in the model's main runs, so any that stays shuts the face, and limits the growth by assumption. A lack of deposition by the precursor alone, or a window's upper end, is therefore no sign that it's stable. In the other limit, if its carbon can also become graphite with no barrier, which may be too easy, the precursor alone first goes on depositing at 400 °C in rev-vdW-DF2. Only bare C atoms and chains become graphite, so any other fragments can jam the face, and delay that by over 100 K.", "rev-vdW-DF2": {"outcomes": {"50 °C": "no growth of Ir", "75 to 650 °C": "no growth of Ir, with solid C favoured"}, "°C": [100, 150, 200, 250, 300, 350, 400], "Ir in a cycle": [0, 0, 0, 0, 0, 0, 0], "Ir from the precursor alone, with no sink for its carbon": [0, 0.0092, 0.013, 0, 0, 0, 0], "Ir from the precursor alone, if its residues can form solids, and its carbon graphite, with no barrier": [0, 0.0069, 0.0083, 0, 0, 0, 3.0], "C left in broken ligands by its first dose": [9.1, 8.0, 11, 13, 15, 16, 16], "at_400_°C_where_the_cycles_give_no_growth": {"left_on_each_nm2": {"CCHCHC*": 4.4}, "most_limiting_step": "C2H2* → C2H2(g), in the dose and purge of HCHO. Its barrier on the bare face is 3.06 eV. Made ten times faster both ways, it raises the growth a few cycles later from 0.00035 to 0.0013, the most of 28 tried that pile up no residue. Over the last 20 of 200 more cycles the mean growth is 0.0015 with that haste, and 0.00035 without."}}, "r²SCAN+rVV10": {"outcomes": {"50 to 650 °C": "no growth of Ir, with solid C favoured"}, "°C": [100, 150, 200, 250, 300, 350, 400], "Ir in a cycle": [0, 0, 0, 0, 0, 0, 0], "Ir from the precursor alone, with no sink for its carbon": [0, 0, 0.0091, 0, 0, 0, 0], "Ir from the precursor alone, if its residues can form solids, and its carbon graphite, with no barrier": [0, 0.0053, 0.0053, 0, 0, 0, 0.017], "C left in broken ligands by its first dose": [9.2, 9.1, 9.8, 14, 16, 16, 16], "at_400_°C_where_the_cycles_give_no_growth": {"left_on_each_nm2": {"CCHCHC*": 4.4}, "most_limiting_step": "CHC* + CH* → CHCHC*, in the dose and purge of HCHO. Its barrier on the bare face is 1.40 eV. Made ten times faster both ways, it raises the growth a few cycles later from 7.6e-08 to 1.3e-07, the most of 6 tried that pile up no residue. Over the last 20 of 200 more cycles the mean growth is 3.8e-07 with that haste, and 2.6e-08 without."}}, "optB88-vdW": {"outcomes": {"50 °C": "no growth of Ir", "75 to 650 °C": "no growth of Ir, with solid C favoured"}, "°C": [100, 150, 200, 250, 300, 350, 400], "Ir in a cycle": [0, 0.0084, 0, 0, 0, 0, 0], "Ir from the precursor alone, with no sink for its carbon": [0, 0.0074, 0.0082, 0, 0, 0, 0], "Ir from the precursor alone, if its residues can form solids, and its carbon graphite, with no barrier": [0, 0.014, 0.0059, 0, 0, 0, 2.9], "C left in broken ligands by its first dose": [8.9, 5.6, 7.0, 14, 15, 15, 16], "at_400_°C_where_the_cycles_give_no_growth": {"left_on_each_nm2": {"CCHCHC*": 4.3}, "most_limiting_step": "HCHO* → HCO* + H*, in the dose and purge of HCHO. Its barrier on the bare face is 0.20 eV. Made ten times faster both ways, it raises the growth a few cycles later from 0.0019 to 0.0057, the most of 27 tried that pile up no residue. Over the last 20 of 200 more cycles the mean growth is 0.0058 with that haste, and 0.0019 without."}}, "RPBE": {"outcomes": {"50 °C": "no growth of Ir, with solid C favoured", "75 to 475 °C": "no growth of Ir", "500 to 575 °C": "no growth of Ir, with solid C favoured", "600 to 650 °C": "no growth of Ir"}, "°C": [100, 150, 200, 250, 300, 350, 400], "Ir in a cycle": [0, 0, 0, 0, 0, 0, 0], "Ir from the precursor alone, with no sink for its carbon": [0, 0, 0, 0, 0, 0, 0], "Ir from the precursor alone, if its residues can form solids, and its carbon graphite, with no barrier": [0, 0, 0, 0, 0, 0, 0], "C left in broken ligands by its first dose": [0, 0, 0, 0, 0, 0, 0], "at_400_°C_where_the_cycles_give_no_growth": {"left_on_each_nm2": {"C*": 0.35}, "most_limiting_step": "Ir(C2H4)2(Cp)* → Ir(cyclo[CCHCHCHCH])(C2H4)2* + H*, in the dose and purge of Ir(C2H4)2Cp. Its barrier on the bare face is 0.30 eV. Made ten times faster both ways, it raises the growth a few cycles later from 1.3e-05 to 0.00012, the most of 31 tried that pile up no residue. Over the last 20 of 200 more cycles the mean growth is 6.8e-05 with that haste, and 1e-05 without."}}, "rev-vdW-DF2, if every adsorbate crowds every other": {"50 to 75 °C": "no growth of Ir", "100 to 575 °C": "no growth of Ir, with solid C favoured", "600 to 650 °C": "self-limited growth, with solid C favoured"}}, "one_simulated_cycle": {"about": "Cycle 62 of rev-vdW-DF2's simulation at 400 °C, on each nm². Only the largest amounts are given.", "doses": [{"dose": "Ir(C2H4)2Cp", "gases_given_off_less_taken_up": {}, "left_after_its_purge": {"CCHCHC*": 4.4}}, {"dose": "HCHO", "gases_given_off_less_taken_up": {"HCHO(g)": -1000, "H2(g)": 1000, "CO(g)": 1000, "H2O(g)": 0.0069, "C2H2(g)": 0.0057}, "left_after_its_purge": {"CCHCHC*": 4.4}}]}, "simulated_window_up_to_400_°C": {"rev-vdW-DF2": "none", "r²SCAN+rVV10": "none", "optB88-vdW": "none", "RPBE": "none", "agreement": "No functional has one.", "rev-vdW-DF2, if every adsorbate crowds every other": "none"}}